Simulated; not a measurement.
{"formula": "Na3PaSn2S6", "space_group": "C2/m", "property": "band gap", "method": {"name": "HSE06, without phonons or spin–orbit coupling, but for the values that name the coupling", "program": "dft", "known_error": "In our three tests on gaps that end in an empty f level, HSE06 without spin–orbit coupling lay 0 to 1.1 eV above the measured optical gap."}, "notes": ["The change that spin–orbit coupling makes to the gap is from HSE06 made self-consistent with it.", "Coordinates of k are in the reciprocal axes of the conventional cell.", "The remaining notes are on the crystal's structure and ground state.", "Few compounds of Pa have been made, so a missing competing phase is likelier than usual."], "values": {"band_gap_eV": 2.0, "gap_type": "indirect", "valence_top_at": "zone-boundary point k = (0, 0, 0.5)", "conduction_bottom_at": "zone-boundary point k = (0, 1, 0.5)", "least_direct_gap_eV": 2.08, "least_direct_gap_at": "zone-boundary point k = (0.5, 0.5, 0)", "band_gap_with_spin_orbit_eV": 1.89, "least_direct_gap_with_spin_orbit_eV": 1.96}, "structure": {"cell": {"a": 7.142, "b": 12.379, "c": 6.895, "beta": 110.37}, "sites": [["Na", "2a", 0, 0, 0], ["Na", "4g", 0, 0.3268, 0], ["Pa", "2d", 0, 0.5, 0.5], ["Sn", "4h", 0, 0.1651, 0.5], ["S", "4i", 0.2662, 0, 0.7273], ["S", "8j", 0.2324, 0.3452, 0.7313]], "relaxed_in": "r²SCAN", "starting_structure": "a calculated one from the Alexandria database"}, "ground_state": {"method": "r²SCAN", "program": "dft", "energy_above_hull_meV_per_atom": 19, "band_gap_eV": 1.23, "band_gap_with_spin_orbit_eV": 1.07, "magnetic_order": "none"}, "run_times": {"this_property": ["HSE06 single point (12 atoms, 4×4×4 k-mesh): 85 s on 16 vCPUs (AMD EPYC).", "HSE06 single point with band energies (12 atoms, 18 k-points, bands at 3 k-points): 42 s on 16 vCPUs (AMD EPYC).", "HSE06+SOC single point with band energies (12 atoms, 18 k-points, bands at 3 k-points): 3.5 min on 16 vCPUs (AMD EPYC).", "Together these used 90 vCPU-minutes."]}}